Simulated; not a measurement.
{"formula": "RbNaSr2Br6", "space_group": "R3", "property": "relaxed structure and formation energy", "method": {"name": "r²SCAN+rVV10", "program": "dft"}, "notes": ["A learned potential took the relaxation's first steps, and DFT finished it. No distortion of lower symmetry was looked for, except any that an order of spins or orbitals brings, so the crystal may be unstable against one.", "The hull is built from a list of measured and predicted phases of these elements, in the same method. Most of those were relaxed by a learned potential and then loosely by DFT, which in a few left the potential's cell as it was.", "A label such as Sr1 counts that element's sites, in the structure's order.", "The formation energy is relative to bcc Rb, bcc Na, fcc Sr (ferromagnetic in r²SCAN+rVV10, unlike the real metal; the moments lower that metal by about 8 meV per Sr atom) and solid Br₂.", "Our list of phases has no other structure of this formula, so none was compared.", "The gap of a halide in r²SCAN+rVV10 is typically 25 to 35% too narrow, by our tests."], "values": {"formation_energy_eV_per_atom": -2.165, "energy_above_hull_meV_per_atom": 72, "cohesive_energy_eV_per_atom": 3.64, "band_gap_eV": 5.05, "gap_is_direct": true, "least_direct_gap_eV": 5.05, "density_g_per_cm3": 3.46, "volume_Å3_per_atom": 36.58, "magnetic_order": "none", "dimensions_of_bonding": 3, "is_polar": true, "nearest_neighbours_Å": {"Sr–Br": 2.99, "Na–Br": 3.01, "Rb–Br": 3.29}, "neighbours": {"Rb": "6 Br (3 at 3.29 and 3 at 3.54 Å) [RbBr₆ octahedron, angles 75 to 112°]", "Na": "6 Br (3 at 3.01 and 3 at 3.04 Å) [NaBr₆ octahedron, angles 79 to 102°]", "Sr1": "6 Br (3 at 3.03 and 3 at 3.05 Å) [SrBr₆ octahedron, angles 79 to 100°]", "Sr2": "6 Br (3 at 2.99 and 3 at 3.06 Å) [SrBr₆ octahedron, angles 81 to 95°]", "Br1": "1 Na at 3.01 Å, 2 Sr at 3.03 and 3.06 Å and 1 Rb at 3.54 Å", "Br2": "2 Sr at 2.99 and 3.05 Å, 1 Na at 3.04 Å and 1 Rb at 3.29 Å"}, "lowest_mixture_of_other_formulas": [{"formula": "RbSr2Br5", "space_group": "P2_1/c", "share_of_atoms": 0.8, "formation_energy_eV_per_atom": -2.347, "structure_is_from": "the Materials Project"}, {"formula": "NaBr", "space_group": "Fm-3m", "share_of_atoms": 0.2, "formation_energy_eV_per_atom": -1.8, "structure_is_from": "the Materials Project"}], "energy_above_that_mixture_meV_per_atom": 72}, "structure": {"cell": {"a": 7.854, "c": 20.543}, "sites": [["Rb", "3a", 0, 0, 0], ["Na", "3a", 0, 0, 0.4795], ["Sr", "3a", 0, 0, 0.2787], ["Sr", "3a", 0, 0, 0.7889], ["Br", "9b", 0.0022, 0.3159, 0.8769], ["Br", "9b", 0.0241, 0.6111, 0.0461]], "relaxed_in": "r²SCAN+rVV10", "before_relaxation": {"source": "a calculated one from the Alexandria database", "space_group": "R3", "cell": {"a": 7.964, "c": 21.132}, "sites": [["Rb", "3a", 0, 0, 0], ["Na", "3a", 0, 0, 0.4817], ["Sr", "3a", 0, 0, 0.2801], ["Sr", "3a", 0, 0, 0.7909], ["Br", "9b", 0.0091, 0.3183, 0.8772], ["Br", "9b", 0.0234, 0.6071, 0.0472]]}}, "notes_on_the_results": {"notes": ["Through its 6 Br, Na shares a face with 1 Sr, edges with 3 Sr, and corners with 3 Sr. Through its 6 Br, Sr1 shares a face with 1 Na, and corners with 3 Na and 6 Sr (Sr–Br–Sr 132 to 148°). Through its 6 Br, Sr2 shares edges with 3 Na, and corners with 6 Sr (Sr–Br–Sr 132 to 148°). That count leaves out Rb.", "No moments survive from a start with parallel spins.", "The band gap is direct, at Γ. The valence bands are as high at a point near k = (0, 0, 0.6), to within 0.01 eV. Here k is in the reciprocal axes of the conventional cell."], "on_the_method": {"known_error": "On compounds with a large volume per atom in our tests, it missed measured formation enthalpies by 0.06 eV per atom and volumes by 1.7% on average. Its competing phases and elements may have used any of our builds. Put on one zero, their energies agreed within 0.13 meV per atom in nine of ten, but about one magnetic run in fifty ended in another state."}}, "run_times": {"relaxation_and_ground_state": ["The learned potential PET-MAD, first guess at the structure, which DFT may not use (10 atoms): 9 s on 4 vCPUs (AMD EPYC).", "r²SCAN+rVV10 single point (10 atoms, 3×3×3 k-mesh, spin-polarised): 7 s on 4 vCPUs (AMD EPYC).", "r²SCAN+rVV10 relaxation (10 atoms, 3×3×3 k-mesh, 5 steps): 13 s on 4 vCPUs (AMD EPYC).", "r²SCAN+rVV10 relaxation (10 atoms, 5×5×5 k-mesh, 2 steps): 14 s on 16 vCPUs (Intel Xeon).", "r²SCAN+rVV10 single point with band energies (10 atoms, 3×3×3 k-mesh, bands at 53 k-points): 16 s on 16 vCPUs (Intel Xeon).", "r²SCAN+rVV10 single point with band energies (10 atoms, 3×3×3 k-mesh, bands at 23 k-points): 15 s on 4 vCPUs (Intel Xeon).", "Together these used 11 vCPU-minutes."]}}